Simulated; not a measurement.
{"formula": "Mg5Al2", "space_group": "Ibam", "property": "orbital make-up of the electronic states", "method": {"name": "r²SCAN, with Löwdin's projections of the states", "program": "our DFT code", "known_error": "In our tests on 61 crystals, our DFT code and VASP agreed within 0.05 eV on a centre and 1 point on a share nine times in ten, but another choice of orbitals often changes a share by 10 to 60% of itself, and typically moves a centre by 0.1 eV, or by 0.3 for an early metal's d and 0.7 for a metal's p."}, "notes": ["Our DFT code projects the states on free atoms' orbitals, made orthogonal by Löwdin's method, and our own script averages over energy, so counts and shares are approximate.", "A shell's centre is the mean energy of the middle 80% of its filled states, over all its element's atoms, and its marks are the means around their 10% and 90% points. Its count includes its share of the bonds, so a formally empty shell has one too.", "Energies are from the Fermi level, and states are counted down to −17 eV. A shell may have gaps between its marks, so its centre is a mean and needn't be a level. Weight in a distant band can pull a mark far out, and the centre too.", "Densities of states are of both spins, and are converged to about 5%, except beside narrow peaks and in dips. Those at the Fermi level are averaged over about 0.1 eV, so beside a steep edge they take in its tail."], "caution": "Some of these results are doubtful; see the notes after them.", "values": {"filled_shells": {"Al 3p": {"electrons_per_atom": 3.7, "centre_eV": -2.32, "lower_mark_eV": -4.7, "upper_mark_eV": -0.5}}, "states_at_the_fermi_level_per_eV_per_atom": 0.37, "mean_states_per_eV_per_atom_in_ranges_from_the_fermi_level": {"−1.5 to 0 eV": 0.38, "−0.3 to 0 eV": 0.35, "0 to 0.3 eV": 0.35, "0 to 1.5 eV": 0.37}, "shares_at_the_fermi_level_percent": {"Al 3p": 51, "the rest": 49}, "states_at_the_fermi_level_per_eV_per_atom_of_its_element": {"Al 3p": 0.65}}, "structure": {"cell": {"a": 7.118, "b": 13.743, "c": 6.068}, "sites": [["Mg", "4a", 0, 0, 0.25], ["Mg", "8g", 0, 0.2328, 0.25], ["Mg", "8j", 0.1607, 0.4134, 0], ["Al", "8j", 0.2339, 0.6222, 0]], "relaxed_in": "r²SCAN", "starting_structure": "a calculated one, made by putting other elements into a structure from the Materials Project or the Crystallography Open Database and relaxing it with the learned potential PET-OMat"}, "ground_state": {"method": "r²SCAN", "program": "our DFT code", "energy_above_hull_meV_per_atom": 33, "magnetic_order": "none"}, "notes_on_the_results": {"notes": ["Within 1.5 eV of the Fermi level the density of states, per eV and atom and averaged over about 0.1 eV, is highest (0.45) at the upper end of that range. Within 1.5 eV of the Fermi level it is lowest (0.30) at +0.30 eV.", "The rest of the states lies in shells that aren't named, such as most elements' outer s, or in no orbital, as between the atoms. At the Fermi level it is so large that the named shells are a poor description. Most metals' empty p shells aren't projected on, so their neighbours' counts and shares take in part of that weight."]}, "run_times": {"this_property": ["Our DFT code, r²SCAN single point with density of states (14 atoms, 7×7×7 k-mesh, 12×12×12 k-mesh for the density of states): 39 s on 16 vCPUs (AMD EPYC)."]}}